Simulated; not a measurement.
{"formula": "BaBiAlS4", "space_group": "P2_1/m", "property": "relaxed structure and formation energy", "method": {"name": "r²SCAN+rVV10", "program": "dft"}, "notes": ["A learned potential took the relaxation's first steps, and DFT finished it. No distortion of lower symmetry was looked for, except any that an order of spins or orbitals brings, so the crystal may be unstable against one.", "The values with spin–orbit coupling rest on a further run, with no atom moved. All the others leave it out. In our tests on four compounds of Pb, formation energies lay 0.12 eV per atom below measured enthalpies on average without the coupling, and 0.03 below with it.", "The hull is built from a list of measured and predicted phases of these elements, in the same method. Most of those were relaxed by a learned potential and then loosely by DFT, which in a few left the potential's cell as it was.", "Without spin–orbit coupling, which lowers free atoms of Tl, Pb, Bi and Po, the cohesive energy is too high.", "A label such as S1 counts that element's sites, in the structure's order.", "The formation energy is relative to bcc Ba, rhombohedral Bi, fcc Al and orthorhombic S₈.", "Our list of phases has no other structure of this formula, so none was compared.", "Without spin–orbit coupling, the gap in r²SCAN+rVV10 of a compound of Pb, Bi or Po can be far wider than the real one, as it is in PbTe and Bi₂Te₃.", "With spin–orbit coupling a gap in r²SCAN+rVV10 is usually too narrow, so it needn't be nearer the real one than the gap without."], "caution": "Some of these results are doubtful; see the notes after them.", "values": {"formation_energy_eV_per_atom": -1.353, "energy_above_hull_meV_per_atom": 58, "cohesive_energy_eV_per_atom": 4.33, "band_gap_eV": 2.27, "gap_is_direct": false, "least_direct_gap_eV": 2.43, "density_g_per_cm3": 4.63, "volume_Å3_per_atom": 25.67, "magnetic_order": "none", "formation_energy_with_spin_orbit_eV_per_atom": -1.305, "band_gap_with_spin_orbit_eV": 1.86, "least_direct_gap_with_spin_orbit_eV": 1.94, "dimensions_of_bonding": 3, "is_polar": false, "nearest_neighbours_Å": {"Al–S": 2.21, "Bi–S": 2.68, "Ba–S": 3.06}, "neighbours": {"Ba": "8 S at 3.06 to 3.54 Å", "Bi": "6 S at 2.68 to 3.12 Å [BiS₆ trigonal prism; 2 more S at 3.63 Å]", "Al": "4 S (1 at 2.21, 1 at 2.23 and 2 at 2.24 Å) [AlS₄ tetrahedron, angles 101 to 112°]", "S1": "1 Al at 2.21 Å, 1 Bi at 3.01 Å and 3 Ba (1 at 3.08 and 2 at 3.54 Å)", "S2": "1 Al at 2.23 Å, 1 Bi at 2.68 Å (Al–S–Bi 88°) and 1 Ba at 3.06 Å", "S3": "1 Al at 2.24 Å, 2 Bi at 2.76 and 3.12 Å and 2 Ba at 3.29 and 3.30 Å"}, "shortest_distances_of_other_pairs_Å": {"Bi–Al": 3.43, "Ba–Al": 3.8}, "lowest_mixture_of_other_formulas": [{"formula": "BaAl2S4", "space_group": "Fddd", "share_of_atoms": 0.5, "formation_energy_eV_per_atom": -1.737, "structure_is_from": "OQMD"}, {"formula": "BaBi2S4", "space_group": "P-6", "share_of_atoms": 0.5, "formation_energy_eV_per_atom": -1.084, "structure_is_from": "the Materials Project"}], "energy_above_that_mixture_meV_per_atom": 58}, "structure": {"cell": {"a": 6.646, "b": 6.741, "c": 8.441, "beta": 108.15}, "sites": [["Ba", "2e", 0.2356, 0.25, 0.4417], ["Bi", "2e", 0.2744, 0.25, 0.9698], ["Al", "2e", 0.7321, 0.25, 0.8178], ["S", "2e", 0.9217, 0.25, 0.644], ["S", "2e", 0.9395, 0.25, 0.0824], ["S", "4f", 0.4943, 0.0055, 0.2277]], "relaxed_in": "r²SCAN+rVV10", "before_relaxation": {"source": "a calculated one from the Alexandria database", "space_group": "P2_1/m", "cell": {"a": 6.788, "b": 6.859, "c": 8.502, "beta": 107.82}, "sites": [["Ba", "2e", 0.2359, 0.25, 0.4421], ["Bi", "2e", 0.2736, 0.25, 0.9696], ["Al", "2e", 0.7384, 0.25, 0.8203], ["S", "2e", 0.9319, 0.25, 0.6502], ["S", "2e", 0.9455, 0.25, 0.0829], ["S", "4f", 0.4854, 0.0025, 0.2263]]}}, "notes_on_the_results": {"notes": ["In a separate calculation of its elastic constants at 0 K, a strain lowered the structure's energy, so it came out mechanically unstable. These values are for it undistorted.", "Through its 8 S, Ba shares faces with 2 Bi, edges with 4 Ba and 3 Al, and corners with 2 Ba, 6 Bi and 2 Al. Through its 6 S, Bi shares faces with 2 Ba, edges with 2 Bi and 2 Al, and corners with 6 Ba and 2 Al. Through its 4 S, Al shares edges with 3 Ba and 2 Bi, and corners with 2 Ba and 2 Bi.", "No moments survive from a start with parallel spins.", "The band gap is indirect, from Γ to a point near k = (0.02, 0.34, 0.48). The least direct gap lies at the zone-boundary point k = (0.5, 0, −0.5). Here k is in the reciprocal axes of the conventional cell."], "on_the_method": {"known_error": "On compounds with a large volume per atom in our tests, it missed measured formation enthalpies by 0.06 eV per atom and volumes by 1.7% on average. Its competing phases and elements may have used any of our builds. Put on one zero, their energies agreed within 0.13 meV per atom in nine of ten, but about one magnetic run in fifty ended in another state."}}, "run_times": {"relaxation_and_ground_state": ["The learned potential PET-MAD, first guess at the structure, which DFT may not use (14 atoms): 14 s on 4 vCPUs (Intel Xeon).", "r²SCAN+rVV10 single point, 2 runs (14 atoms): 9 s (3×3×3 k-mesh) and 21 s (24 k-points, spin-polarised) on 4 vCPUs (AMD EPYC).", "r²SCAN+rVV10 single point (14 atoms, 120 k-points): 8 s on 16 vCPUs (AMD EPYC).", "r²SCAN+rVV10 relaxation (14 atoms, 24 k-points, 8 steps): 9 s on 16 vCPUs (AMD EPYC).", "r²SCAN+rVV10 single point with band energies, 3 runs (14 atoms, 24 k-points): from 7 s (bands at 34 k-points) to 10 s (bands at 85 k-points) on 16 vCPUs (AMD EPYC), summing to 25 s.", "r²SCAN+rVV10+SOC single point with band energies, 2 runs (14 atoms, 3×3×3 k-mesh): 11 s (bands at 13 k-points) and 17 s (with a search for the band edges over many further k-points) on 16 vCPUs (AMD EPYC).", "Together these used 22 vCPU-minutes."]}}